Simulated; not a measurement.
{"formula": "Mo2C", "space_group": "Pbcn", "property": "dilute substitutional solute", "of": {"solute": "Ni"}, "method": {"name": "r²SCAN supercell, relaxed in a fixed cell and corrected for its strain", "program": "dft", "known_error": "In pure non-magnetic metals, plain r²SCAN missed 22 measured heats of solution by 0.13 eV on average and up to 0.5, 32 changes of volume by 0.6 Å³ and up to 3.8, with transition metals' the worst, and 18 bindings with a vacancy by 0.07 eV and up to 0.2, and all three heats at saturation were 0.3 to 0.7 eV too high; no compound was checked."}, "notes": ["One atom of Ni took the place of one of Mo or C in a supercell of 48 atoms that repeats every 9.3 Å, and the atoms were relaxed in the fixed cell. Each of two unlike sites was calculated.", "No site between the atoms was calculated. Each relaxation kept its starting symmetry, so a lower form with less would have been missed. Zero-point motion and the entropy of vibrations are left out."], "values": {"replaces": "Mo", "heat_of_solution_from_its_element_eV": 1.02, "chemical_potential_of_the_replaced_atom_for_that_heat_from_its_element_eV": -0.08, "heat_of_solution_at_saturation_eV": 1.07, "change_of_volume_Å3_per_solute_atom": -3.3}, "structure": {"cell": {"a": 4.721, "b": 6.053, "c": 5.211}, "sites": [["Mo", "8d", 0.2456, 0.1223, 0.0797], ["C", "4c", 0, 0.3778, 0.25]], "relaxed_in": "r²SCAN", "starting_structure": "a calculated one from the Materials Project"}, "ground_state": {"method": "r²SCAN", "program": "dft", "energy_above_hull_meV_per_atom": 0, "magnetic_order": "none"}, "notes_on_the_results": {"notes": ["Its heat of solution on Mo is 1.02 eV, counted from ferromagnetic fcc Ni (space group Fm-3m). That is for the growth of the host that favours the solute most, with a chemical potential, counted from the element at 0 K, of −0.08 eV for Mo, in equilibrium with solid MoC from the Materials Project. It would be 3.23 eV on C, in the growth that favours each. So those differences aren't site preferences. In a growth in which the host is poorest in Mo, the Ni prefers the site of Mo to that of C by 2.38 eV. In a growth in which the host is poorest in C, the Ni prefers the site of Mo to that of C by 2.14 eV. At saturation the heat on Mo is 1.07 eV, with chemical potentials, counted from the elements at 0 K, of −0.06 eV for Ni and −0.08 eV for Mo, in equilibrium with solid MoC from the Materials Project and solid Mo₄Ni₂C from the Materials Project. The higher that is, the less dissolves.", "Relaxing moves the nearest atoms: 3 C by 0.09 Å inwards on average. By the cell's stress and the host's bulk modulus, each atom of Ni would shrink the crystal by 3.3 Å³, or 27% of a mean atom's volume. For the fixed cell's strain, 0.01 eV has been taken off its energy there. The Ni has next to no moment."]}, "run_times": {"this_property": ["Choice of a supercell: 1 s on 16 vCPUs (Intel Xeon).", "r²SCAN single point (12 atoms, 1,024 k-points): 49 s on 4 vCPUs (Intel Xeon Platinum 8259CL).", "r²SCAN single point, 6 runs: from 7 s (12 atoms, 1,024 k-points) to 3.5 min (48 atoms, 256 k-points) on 16 vCPUs (AMD EPYC), summing to 8.7 min.", "r²SCAN relaxation in a fixed cell, 8 runs (48 atoms, 3×3×3 k-mesh): from 28 s (4 steps) to 2.1 min (spin-polarised, 6 steps) on 16 vCPUs (AMD EPYC), summing to 11 min.", "Together these used 5.4 vCPU-hours.", "Its runs, timed or not, include those on the perfect crystal, but not any shared ones behind its elements' energies and its competing phases."]}}